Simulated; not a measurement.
{"formula": "VMnPd2", "space_group": "P4/mmm", "property": "Bader charges", "method": {"name": "r²SCAN, with Bader's analysis of the density", "program": "our DFT code", "known_error": "In our tests on over 100 crystals, our DFT code's and VASP's mean charges of an element differed by 0.01 e in the median, and by about 0.3 e at most, in perchlorates, where our DFT code's match a calculation with all the electrons."}, "notes": ["A Bader charge is not an oxidation state: in a salt it's usually smaller, and in an alloy it also counts how the atoms share the space.", "Our own script averages the atoms' charges, and gives any maximum of the density on a bond between two like atoms of a non-metal or metalloid to those atoms.", "Electrons between the atoms, as in an electride, count as an atom's unless the density has a maximum there.", "The remaining notes are on the crystal's structure and ground state.", "r²SCAN can give a metal moments that are too large, or that the real one lacks, and can choose the wrong order."], "values": {"mean_charges_e": {"V": 1.04, "Mn": 0.63, "Pd": -0.83}, "mean_basin_volumes_Å3": {"V": 10.9, "Mn": 11.7, "Pd": 17.8}}, "structure": {"cell": {"a": 3.921, "c": 3.775}, "sites": [["V", "1a", 0, 0, 0], ["Mn", "1c", 0.5, 0.5, 0], ["Pd", "2e", 0, 0.5, 0.5]], "relaxed_in": "r²SCAN", "starting_structure": "a calculated one from the Alexandria database"}, "ground_state": {"method": "r²SCAN", "program": "our DFT code", "energy_above_hull_meV_per_atom": 7, "magnetic_order": "ferrimagnetic"}, "run_times": {"this_property": ["Our DFT code, r²SCAN single point with Bader charges (4 atoms, 3,456 k-points, spin-polarised): 95 s on 4 vCPUs (AMD EPYC)."]}}